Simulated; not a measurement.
{"formula": "La2RuGe3", "space_group": "Fmmm", "property": "Mössbauer parameters", "of": {"nucleus": "99Ru"}, "method": {"name": "r²SCAN", "program": "dft", "known_error": "In our tests its isomer shifts missed 11 measured ones by 0.06 mm/s on average, of a range of 1.9."}, "notes": ["The parameters are for atoms at rest. Velocities are for the γ ray of 89.4 keV. The coupling is eQVzz, for the excited level's tabulated quadrupole moment Q of +231 mb (Stone, IAEA, INDC(NDS)-0833, 2021).", "The isomer shift is against Ru metal, from the density at the nucleus by a straight line that is fitted to the measured shifts of 11 sites. Four of those are complex ions, which we calculated in salts of our own choice. We haven't compared this nucleus's calculated couplings with measured ones."], "structure": {"cell": {"a": 8.688, "b": 8.605, "c": 14.791}, "sites": [["La", "8f", 0.25, 0.25, 0.25], ["La", "8g", 0.2416, 0, 0], ["Ru", "8i", 0, 0, 0.1662], ["Ge", "8i", 0, 0, 0.3301], ["Ge", "16m", 0, 0.2462, 0.0852]], "relaxed_in": "r²SCAN", "starting_structure": "a calculated one from the Alexandria database"}, "values": {"sites": {"Ru": {"isomer_shift_mm_per_s": -0.3, "quadrupole_coupling_mm_per_s": 0.83, "Vzz_1e21_V_per_m2": 10.7, "asymmetry": 0.18, "Vzz_axis": "along a"}}}, "ground_state": {"method": "r²SCAN", "program": "dft", "energy_above_hull_meV_per_atom": 67, "magnetic_order": "none"}, "notes_on_the_results": {"notes": ["By Löwdin's projections, Ru's d orbitals hold 7.55 electrons, and dxy + dx²−y² − (dxz + dyz)/2 − dz² is −0.23, with z along the axis of Vzz. These counts move charge from anions to cations, so they compare only between sites with like neighbours, and to about 0.03 electron. A positive imbalance makes Vzz more positive, but uneven p orbitals, which aren't counted, often outweigh it."]}, "run_times": {"this_property": ["r²SCAN single point with electric field gradients, 2 runs (12 atoms): 12 s (360 k-points) and 24 s (720 k-points) on 16 vCPUs (AMD EPYC).", "r²SCAN single point (12 atoms, 360 k-points): 15 s on 16 vCPUs (AMD EPYC).", "Together these used 14 vCPU-minutes."]}}